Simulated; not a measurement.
{"formula": "CaFeSi2O6", "space_group": "C2/c", "property": "surface energy and band edges", "of": {"face": "(0 1 0)", "termination": "half a plane of O, with Ca at 0.42 Å, FeSi2O2 at 1.39 Å, 2 O at 2.05 Å, 2 O at 2.40 Å, FeSi2O2 at 3.05 Å, Ca at 4.03 Å, 4 O at 4.48 Å and Ca at 4.93 Å beneath it as cut"}, "method": {"name": "r²SCAN+U (U = 2.5 eV on Fe) on a slab", "program": "dft"}, "notes": ["Those differ slightly, which adds to the error of any difference between the runs, and can by itself fail a check.", "The cut leaves half of one plane on each side, and a face that ends in a whole plane can have very different values.", "The cut breaks 8.0 Ca–O (2.34 Å) and 8.0 Fe–O (2.09 Å) bonds per nm², for the two new faces together.", "In the slab, the orbitals that have a U started from the crystal's own filling. The free atoms were slightly shaken. The outer ions' other fillings weren't searched, and one may lie lower.", "The slab is bare and stoichiometric. A learned potential (PET-OMat) chose its cut and starting positions, from which r²SCAN+U relaxed it.", "The remaining notes are on the crystal's structure and ground state.", "In our tests on oxides, the gap in r²SCAN with a U missed measured ones by 0.5 eV on average, and was about as often too wide as too narrow.", "r²SCAN+U can choose the wrong magnetic order, or give one to a crystal that really has none."], "caution": "Some of these results are doubtful; see the notes after them.", "structure": {"cell": {"a": 9.848, "b": 9.034, "c": 5.256, "beta": 104.67}, "sites": [["Ca", "4e", 0, 0.1999, 0.25], ["Fe", "4e", 0, 0.5912, 0.25], ["Si", "8f", 0.2117, 0.0926, 0.7658], ["O", "8f", 0.1199, 0.4085, 0.1546], ["O", "8f", 0.1359, 0.2461, 0.6751], ["O", "8f", 0.1499, 0.0197, 0.006]], "relaxed_in": "r²SCAN+U (U = 2.5 eV on Fe)", "starting_structure": "a measured one from the Crystallography Open Database", "slab": {"atoms": 80, "thickness_A": 18.1, "surface_cell": {"a": 5.26, "b": 9.92, "gamma": 106.2}}}, "values": {"surface_energy_J_per_m2": null, "ionisation_energy_eV": null, "electron_affinity_eV": null}, "ground_state": {"method": "r²SCAN+U", "program": "dft", "energy_above_hull_meV_per_atom": 0, "magnetic_order": "antiferromagnetic"}, "notes_on_the_results": {"notes": ["The slab, or the cell that it's set against, may not have kept the crystal's state of spins and orbitals. So its figures are unreliable, and none is given as a value."], "on_the_method": {"known_error": "None applies, since it gives no value."}}, "run_times": {"this_property": ["The learned potential PET-OMat, first guess at the structure, which DFT may not use (40 atoms): 15 s on 4 vCPUs (AMD EPYC).", "The learned potential PET-OMat, screening and relaxations of candidate slabs, 5 runs: from 10 s (at most 96 atoms) to 17 min (at most 200 atoms, 11 faces) on 16 vCPUs (Intel Xeon), summing to 26 min.", "r²SCAN+U relaxation in a fixed cell, 5 runs (spin-polarised): from 1.9 min (40 atoms, 32 k-points, 9 steps) to 6.0 min (80 atoms, 8 k-points, cell with vacuum, 7 steps) on 16 vCPUs (AMD EPYC), summing to 19 min.", "r²SCAN+U single point, 7 runs (spin-polarised): from 15 s (40 atoms, 32 k-points) to 4.3 min (120 atoms, 9 k-points, cell with vacuum) on 16 vCPUs (AMD EPYC), summing to 9.7 min.", "r²SCAN+U relaxation in a fixed cell (120 atoms, 4 k-points, spin-polarised, cell with vacuum, 8 steps): 67 min on 16 vCPUs (AMD EPYC).", "r²SCAN+U relaxation in a fixed cell (80 atoms, 8 k-points, spin-polarised, cell with vacuum, 23 steps): 2.9 h on 32 vCPUs (AMD EPYC).", "r²SCAN+U relaxation in a fixed cell, with its SCF unconverged (80 atoms, 8 k-points, spin-polarised, cell with vacuum): 17 min on 16 vCPUs (AMD EPYC).", "r²SCAN+U single point with band energies, 2 runs (40 atoms, bands at 1 k-point, spin-polarised): 10 s (12 k-points) and 14 s (20 k-points) on 16 vCPUs (AMD EPYC).", "HSE06 single point with band energies (40 atoms, 12 k-points, bands at 3 k-points, spin-polarised): 85 s on 16 vCPUs (AMD EPYC).", "PBEsol+U single point, 2 runs (40 atoms, 6 k-points, spin-polarised): 8 to 18 s each on 4 vCPUs.", "PBEsol+U search for the lowest filling of the orbitals (40 atoms, 6 k-points, spin-polarised, light settings): 81 s on 4 vCPUs (Intel Xeon 6975P-C).", "HSE06 single point with band energies (40 atoms, 12 k-points, bands at 3 k-points, spin-polarised): 9.0 min on 16 vCPUs (AMD EPYC).", "Together these used 133 vCPU-hours.", "These runs were for 4 cuts of its faces together."]}}